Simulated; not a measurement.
{"formula": "YNi4ZnSn2", "space_group": "R-3m", "property": "optical response and colour of a metal", "method": {"name": "r²SCAN", "program": "dft", "known_error": "In our tests on 21 metals, its reflectance near 633 nm missed the measured one by 4 percentage points in the median, but by 19 to 28 in copper, TiN and AuAl₂, and in an earlier test by 38 in VN."}, "notes": ["The spectrum is that of independent particles, without local fields or spin–orbit coupling. The free electrons' damping isn't calculated, but taken as 0.1 eV. The transitions between bands are smeared by 0.1 eV, and their lifetimes, which would smooth peaks and dips, are left out.", "A reflectance is a flat surface's at normal incidence, and the colour is that of its mirror reflection in daylight. They and ε are means over polarisations. The film is free-standing and has that mean ε, and the sunlight is AM1.5G. The sphere is far smaller than the wavelength, and a value for a range is a mean over photon energy.", "The lowest plasmon is taken as the first energy at which ε₁ rises through zero with an ε₂ under 2, or under 5 if that zero is sharp. The strongest peak of energy loss can lie far higher. Over 8 eV ε₁ often grazes zero, so the plasmon can be many eV wide, and another zero could have counted. Its energy hasn't been tested against measurement."], "structure": {"cell": {"a": 4.219, "c": 24.669}, "sites": [["Y", "3a", 0, 0, 0], ["Ni", "6c", 0, 0, 0.135], ["Ni", "6c", 0, 0, 0.4036], ["Zn", "3b", 0, 0, 0.5], ["Sn", "6c", 0, 0, 0.2433]], "relaxed_in": "r²SCAN", "starting_structure": "a calculated one from the Alexandria database"}, "values": {"unscreened_plasma_energy_of_free_electrons_eV": 4.92, "least_unscreened_plasma_energy_over_polarisations_eV": 3.73, "polarisation_of_plasmon_and_onset": "across c", "lowest_plasmon_eV": 13.63, "interband_onset_eV": null, "reflectance_percent": {"450 nm": 40, "550 nm": 54, "633 nm": 59, "650 nm": 59}, "permittivity_at_633_nm": {"ε1": -6.3, "ε2": 13}, "interband_ε2": {"0.5 eV": 73, "0.75 eV": 41, "1 eV": 25, "1.25 eV": 20, "1.5 eV": 16, "2 eV": 13, "3 eV": 7.6, "5 eV": 8.6}, "plasmonic_quality_−ε1/ε2_at_633_nm": 0.47, "colour_CIELAB": {"L*": 78, "a*": -1, "b*": 15, "C*": 15}, "sunlight_absorbed_by_an_opaque_piece_percent": 38, "daylight_through_a_10_nm_film_percent": 37, "width_of_hyperbolic_range_eV": 0.0, "absorption_of_a_small_sphere_in_water_um2_per_um3": {"400 to 700 nm": 26, "700 to 1350 nm": 6.0}, "mean_interband_ε2_from_800_to_2500_nm": 31}, "ground_state": {"method": "r²SCAN", "program": "dft", "energy_above_hull_meV_per_atom": 91, "magnetic_order": "none"}, "notes_on_the_results": {"notes": ["The free electrons' plasma energy is 4.92 eV (5.4 across c and 3.7 along c). The plasmon is given for light polarised across c, where the crystal conducts best. That polarisation's ε₁ first rises through zero at 2.70 eV, but with an ε₂ of 8.0 that is too damped to count as a plasmon. The lowest zero that is sharp, or has little loss, is the plasmon at 13.63 eV.", "Up to 8 eV, the mean ε₂ of the transitions between bands has a local peak of 9.6 at 6.1 eV. For light polarised across c, the ε₂ of the transitions between bands is already over 1 at 0.3 eV, the lowest energy that is looked at, so no onset is given. A clear window, in which it stays under 1 just above the plasmon, is looked for only where the plasmon lies under 5 eV.", "Between 0.5 and 5 eV, a small sphere of it in water absorbs with its most prominent peak at 2.76 eV, where its cross-section for each volume is 35 μm² per μm³ and ε is −1.9 + 6.4i for the polarisation that absorbs most. By 5 eV that cross-section has risen further, to 46. The sphere's plasmon needs ε₁ near −3.5 and a small ε₂.", "From 2.71 eV to 3.02 eV, ε₁ is negative for one polarisation and positive for another, and that is the widest of several such stretches. But to count as hyperbolic it has to be larger in size than ε₂ in both, and no such range is 0.05 eV wide. Within that stretch it comes nearest at 2.88 eV, where ε is 0.75 + 8.1i across c and −0.58 + 6.3i along c."]}, "run_times": {"this_property": ["r²SCAN single point with independent-particle optics (8 atoms, 500 k-points, 127 bands, k·p interpolation between the k-points): 1.7 min on 4 vCPUs (Intel Xeon)."]}}